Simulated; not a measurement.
{"material": "P6₃/mmc NbSe₂(0001) on Im-3m W(110)", "family": "joints between two conductors", "design": {"substrate": "W", "film": "NbSe2", "fit": 1}, "method": "One abrupt interface between two stoichiometric slabs in vacuum, at 0 K, with the film strained to the substrate. Indices are on the axes of each space group's standard setting. Each crystal was relaxed beforehand in r²SCAN+rVV10 in VASP. The learned potential PET-MAD ranked its faces and endings, and with D3 chose the arrangement, and but for magnetic metals and some other magnets set the film's thinning and inner displacements and each slab's far face, which DFT holds as they are. r²SCAN+rVV10 in our DFT code (PAW, 480 eV, dipole correction) relaxed up to 6 Å on each side of the interface, and the same atoms of each slab alone, for up to three pairs of endings. The values are those of the pair with the highest work of separation less the cost of its two cuts, which is the potential's less what the bare slabs gain in DFT.", "check_against_measurements": {"summary": "The works were compared with published values for 30 pairs. The 6 pairs of solid elements, whose values rest on estimated surface energies, were 0.27 J/m² off (root mean square), but the 24 of a metal on a carbide, nitride or boride, mostly measured as liquid drops and then raised by 28% (the median by which the solid metals' calculated surface energies exceed their liquids' measured surface tensions), were 1.3 J/m² too high on average, and their differences hardly beat predicting none (1.15 against 1.26 J/m²). The work functions of 41 faces, nearly all of elements, were 0.31 eV off, and 0.11 eV too low on average. Works between other compounds, and the distance, are unchecked. About a fifth of the library was added after this comparison: most of its magnets, ordered alloys and semimetals, every crystal of over 24 atoms, and those with Pr, Nd or a noble gas.", "properties": {"work of separation": {"bar": "missed, with an error in a change of 1.18 J/m², against a bar of 0.45 and 1.44 for predicting no change", "least_change_taken_as_resolved": "1.45 J/m²"}, "contact potential": {"bar": "missed, with an error in a change of 0.41 eV, against a bar of 0.30 and 0.82 for predicting no change", "least_change_taken_as_resolved": "0.45 eV"}}}, "warnings": ["Nothing tests how far the two crystals would react in time, or whether this interface could be grown. Other faces, endings or oxygen contents can give very different values."], "substrate": {"formula": "W", "space_group": "Im-3m", "lattice_lengths_A": [3.159, 3.159, 3.159], "face": "(110)", "cells_in_the_ending": 1, "outer_planes_before_relaxing": "W, W at 2.2 Å", "bare_work_function_eV": 4.99}, "film": {"formula": "NbSe2", "space_group": "P6_3/mmc", "lattice_lengths_A": [3.467, 3.467, 12.687], "face": "(0001)", "cells_in_the_ending": 1, "outer_planes_before_relaxing": "Se, Nb at 1.7 Å", "on_the_relaxed_bare_face": "each element's outermost atom lies at a depth of 0.0 Å for Se and 1.7 Å for Nb", "note": "The lattice lengths are the unstrained crystal's, and the bare levels the strained film's.", "bare_work_function_eV": 5.77}, "fit": "6 cells of NbSe₂(0001) on 9 of W(110), with [11-20] along [3-3-1], in 63.5 Å² and 90 atoms; the film is strained by +3.8% and −2.1% in the plane and −0.3% along its normal", "values": {"work_of_separation_J_per_m2": 2.14, "shortest_distance_across_A": 2.54, "contact_potential_eV": 0.79}, "standard_errors": {}, "definitions": {"work_of_separation_J_per_m2": "The energy to part the interface into two relaxed slabs, with the film still strained.", "shortest_distance_across_A": "The shortest distance between an atom of the substrate and one of the film.", "contact_potential_eV": "The film's work function less the substrate's, on the bare faces that join."}, "search": ["the learned potential PET-MAD, with D3's dispersion, relaxed 32 placings, and has a work of separation of 2.27 J/m² for this one", "NbSe₂ ends, before relaxing and in one cell of its face, in Se, Nb at 1.7 Å"], "other_endings": [], "bonding": "shortest distance across 2.54 Å (Se–W, the film's atom first); contacts within 1.17 times their covalent radii and 0.7 Å of both atoms' shortest: Se–W 20.5 per nm² at 2.54–3.22 Å", "structure": {"cell_A": [[-6.383, 2.579, 0.0], [-5.471, -7.738, 0.0], [0.0, 0.0, 36.0]], "symbols": "W W W W W W W W W W W W W W W W W W W W W W W W W W W W W W W W W W W W W W W W W W W W W W W W W W W W W W Se Nb Se Se Nb Se Se Nb Se Se Nb Se Se Nb Se Se Nb Se Se Nb Se Se Nb Se Se Nb Se Se Nb Se Se Nb Se Se Nb Se", "substrate_atoms": 54, "positions_from_the_learned_potential_A": [[-8.21, -3.87, 6.52], [-9.12, -5.16, 8.68], [-8.21, -3.87, 10.9], [-9.12, -5.16, 13.14], [-8.21, -3.87, 15.38], [-9.13, -5.16, 17.62], [-5.47, -3.87, 6.52], [-6.38, -5.16, 8.68], [-5.47, -3.87, 10.9], [-6.39, -5.16, 13.14], [-5.48, -3.85, 15.37], [-6.4, -5.17, 17.53], [-6.38, -1.29, 6.52], [-7.29, -2.58, 8.68], [-6.38, -1.29, 10.9], [-7.3, -2.58, 13.13], [-6.38, -1.28, 15.35], [-7.35, -2.58, 17.55], [-2.73, -3.87, 6.52], [-10.03, -2.58, 8.68], [-9.12, -1.29, 10.9], [-3.65, -5.16, 13.14], [-2.75, -3.88, 15.36], [-3.66, -5.12, 17.53], [-3.65, -1.29, 6.52], [-4.56, -2.58, 8.68], [-3.65, -1.29, 10.9], [-4.56, -2.58, 13.14], [-3.64, -1.29, 15.38], [-4.6, -2.6, 17.55], [-4.56, 1.29, 6.52], [-5.47, 0.0, 8.68], [-4.56, 1.29, 10.9], [-5.47, 0.0, 13.14], [-4.54, 1.3, 15.39], [-5.47, -0.04, 17.52], [-0.91, -1.29, 6.52], [-8.21, 0.0, 8.68], [-7.3, 1.29, 10.9], [-1.83, -2.58, 13.13], [-0.92, -1.3, 15.36], [-8.18, 0.03, 17.53], [-7.29, -6.45, 6.52], [-2.73, 0.0, 8.68], [-7.3, -6.45, 10.9], [-2.74, -0.0, 13.14], [-7.3, -6.45, 15.41], [-2.7, -0.02, 17.63], [-4.56, -6.45, 6.52], [-11.85, -5.16, 8.68], [-10.94, -3.87, 10.9], [-5.47, -7.74, 13.14], [-10.94, -3.87, 15.37], [-11.81, -5.16, 17.52], [-6.95, -0.92, 29.48], [-6.07, 0.93, 27.82], [-6.95, -0.92, 26.19], [-4.91, -0.58, 23.24], [-6.12, 1.02, 21.65], [-4.95, -0.58, 19.96], [-9.83, -3.07, 29.48], [-8.96, -1.22, 27.82], [-9.84, -3.07, 26.19], [-7.8, -2.75, 23.24], [-2.62, -3.7, 21.68], [-7.81, -2.69, 20.02], [-0.87, -0.06, 29.48], [-5.46, -5.95, 27.82], [-0.87, -0.06, 26.19], [-10.74, -4.83, 23.21], [-5.53, -5.82, 21.56], [-10.79, -4.92, 19.9], [-3.75, -2.21, 29.48], [-2.88, -0.36, 27.82], [-3.76, -2.21, 26.19], [-1.76, -1.82, 23.25], [-2.93, -0.24, 21.56], [-1.74, -1.91, 19.99], [-6.64, -4.36, 29.48], [-5.77, -2.51, 27.82], [-6.65, -4.36, 26.19], [-4.65, -4.05, 23.25], [-5.77, -2.44, 21.62], [-4.53, -4.01, 19.88], [-4.06, 1.23, 29.48], [-8.65, -4.66, 27.82], [-4.06, 1.23, 26.19], [-7.53, -6.14, 23.19], [-8.73, -4.57, 21.57], [-7.56, -6.1, 19.77]], "relaxed_positions_A": [[-8.21, -3.87, 6.52], [-9.12, -5.16, 8.68], [-8.21, -3.87, 10.9], [-9.12, -5.16, 13.15], [-8.21, -3.87, 15.38], [-9.12, -5.14, 17.64], [-5.47, -3.87, 6.52], [-6.38, -5.16, 8.68], [-5.47, -3.87, 10.9], [-6.39, -5.16, 13.14], [-5.48, -3.85, 15.37], [-6.39, -5.16, 17.54], [-6.38, -1.29, 6.52], [-7.29, -2.58, 8.68], [-6.38, -1.29, 10.9], [-7.3, -2.58, 13.14], [-6.38, -1.28, 15.35], [-7.33, -2.58, 17.55], [-2.73, -3.87, 6.52], [-10.03, -2.58, 8.68], [-9.12, -1.29, 10.9], [-3.65, -5.15, 13.14], [-2.75, -3.88, 15.36], [-3.66, -5.12, 17.53], [-3.65, -1.29, 6.52], [-4.56, -2.58, 8.68], [-3.65, -1.29, 10.9], [-4.56, -2.57, 13.14], [-3.65, -1.28, 15.38], [-4.61, -2.6, 17.57], [-4.56, 1.29, 6.52], [-5.47, 0.0, 8.68], [-4.56, 1.29, 10.9], [-5.47, 0.0, 13.14], [-4.54, 1.3, 15.4], [-5.47, -0.03, 17.54], [-0.91, -1.29, 6.52], [-8.21, 0.0, 8.68], [-7.3, 1.29, 10.9], [-1.83, -2.58, 13.14], [-0.92, -1.29, 15.36], [-8.18, 0.04, 17.54], [-7.29, -6.45, 6.52], [-2.73, 0.0, 8.68], [-7.3, -6.45, 10.9], [-2.74, 0.0, 13.15], [-7.3, -6.44, 15.41], [-2.71, -0.01, 17.66], [-4.56, -6.45, 6.52], [-11.85, -5.16, 8.68], [-10.94, -3.87, 10.9], [-5.47, -7.74, 13.15], [-10.94, -3.87, 15.37], [-11.81, -5.15, 17.51], [-6.9, -0.99, 29.53], [-6.02, 0.86, 27.87], [-6.9, -0.98, 26.23], [-4.89, -0.6, 23.22], [-6.09, 1.02, 21.63], [-4.92, -0.61, 19.97], [-9.79, -3.13, 29.53], [-8.91, -1.29, 27.87], [-9.79, -3.13, 26.23], [-7.78, -2.78, 23.26], [-2.64, -3.73, 21.72], [-7.79, -2.7, 20.06], [-0.82, -0.13, 29.53], [-5.42, -6.02, 27.87], [-0.82, -0.12, 26.23], [-10.73, -4.86, 23.23], [-5.53, -5.85, 21.56], [-10.78, -4.93, 19.9], [-3.71, -2.27, 29.53], [-2.83, -0.43, 27.87], [-3.71, -2.27, 26.23], [-1.73, -1.85, 23.25], [-2.9, -0.26, 21.57], [-1.74, -1.97, 20.02], [-6.59, -4.42, 29.53], [-5.72, -2.58, 27.87], [-6.6, -4.42, 26.23], [-4.65, -4.09, 23.28], [-5.74, -2.5, 21.62], [-4.48, -4.06, 19.87], [-4.01, 1.16, 29.53], [-8.61, -4.73, 27.87], [-4.01, 1.17, 26.23], [-7.52, -6.17, 23.19], [-8.73, -4.58, 21.6], [-7.57, -6.1, 19.78]], "largest_force_eV_per_A": 0.027}, "run_times": ["structure search with the learned potential PET-MAD and D3 (90 atoms): 103 s on 16 vCPUs (Intel Xeon).", "r²SCAN+rVV10 relaxation of a slab in our DFT code, 3 runs (36 to 90 atoms): 71 to 259 s each on 16 vCPUs (AMD EPYC).", "r²SCAN+rVV10 single point of a slab in our DFT code, 3 runs (36 to 90 atoms): 29 to 493 s each on 16 vCPUs (AMD EPYC, Intel Xeon)."]}